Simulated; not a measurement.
{"formula": "Mn4Co5Ga", "space_group": "P4/mmm", "property": "electric field gradients and quadrupole couplings", "method": {"name": "r²SCAN", "program": "dft", "known_error": "In our tests on 74 crystals, none a known magnet or with a U, 83 quadrupole couplings lay typically 10% from the measured ones, but small ones can be far off, and in four salts with nearly degenerate d orbitals Fe's Mössbauer splittings were mostly 1.6 to 3 times too large."}, "notes": ["The gradients are for atoms at rest. Vzz is the tensor's principal value of largest size. A coupling is the size of eQVzz/h, for the isotope's tabulated quadrupole moment Q (Stone, IAEA, INDC(NDS)-0833, 2021). A site's number counts its element's sites in the structure's order.", "The gradients are those of the magnetic state, whose order, uneven filling of the orbitals or slight distortion can give a site a gradient or an asymmetry that the structure's symmetry forbids. Where it makes a site's atoms differ, the largest is given. An NQR line leaves out the hyperfine field of that order, which would split it.", "The remaining notes are on the crystal's structure and ground state.", "r²SCAN puts the magnetic metals Cr, Fe and Co too low in energy beside many of their compounds, so one that has been made can seem unstable, most of all where that element is among its competing phases.", "r²SCAN can give a metal moments that are too large, or that the real one lacks, and can choose the wrong order.", "r²SCAN's large moments on Mn made several metals' volumes over 5% too large in our tests."], "values": {"sites": {"Mn1": {"Vzz_1e21_V_per_m2": -0.29, "asymmetry": 0.0, "isotope": "55Mn", "quadrupole_coupling_size_MHz": 2.33, "highest_NQR_line_MHz": 0.699}, "Mn2": {"Vzz_1e21_V_per_m2": 0.36, "asymmetry": 0.0, "isotope": "55Mn", "quadrupole_coupling_size_MHz": 2.87, "highest_NQR_line_MHz": 0.86}, "Co1": {"Vzz_1e21_V_per_m2": -0.14, "asymmetry": 0.0, "isotope": "59Co", "quadrupole_coupling_size_MHz": 1.39, "highest_NQR_line_MHz": 0.298}, "Co2": {"Vzz_1e21_V_per_m2": 0.28, "asymmetry": 0.0, "isotope": "59Co", "quadrupole_coupling_size_MHz": 2.89, "highest_NQR_line_MHz": 0.619}, "Co3": {"Vzz_1e21_V_per_m2": 0.91, "asymmetry": 0.0, "isotope": "59Co", "quadrupole_coupling_size_MHz": 9.24, "highest_NQR_line_MHz": 1.98}, "Ga": {"Vzz_1e21_V_per_m2": -1.92, "asymmetry": 0.0, "Vzz_axis": "along c", "isotope": "69Ga", "quadrupole_coupling_size_MHz": 7.95, "highest_NQR_line_MHz": 3.97}}}, "structure": {"cell": {"a": 2.862, "c": 14.148}, "sites": [["Mn", "2g", 0, 0, 0.0998], ["Mn", "2g", 0, 0, 0.2993], ["Co", "1c", 0.5, 0.5, 0], ["Co", "2h", 0.5, 0.5, 0.1993], ["Co", "2h", 0.5, 0.5, 0.4002], ["Ga", "1b", 0, 0, 0.5]], "relaxed_in": "r²SCAN", "starting_structure": "a calculated one from the Alexandria database"}, "ground_state": {"method": "r²SCAN", "program": "dft", "energy_above_hull_meV_per_atom": 60, "magnetic_order": "antiferromagnetic"}, "notes_on_the_results": {"notes": ["By Löwdin's projections, Ga's p orbital along the axis of Vzz holds 0.99 electrons, and the two across it 0.85 each on average. These counts move charge from anions to cations, so they compare only between sites with like neighbours, and to about 0.03 electron. In our tests an imbalance of under 0.2 electron followed the gradient poorly.", "At Mn1, Mn2, Co1, Co2 and Co3, a coarser mesh of k-points may change the gradient by up to a quarter, or by 0.04 × 10²¹ V/m² where it is small."]}, "run_times": {"this_property": ["r²SCAN single point with electric field gradients, 2 runs (20 atoms, spin-polarised): 31 s (392 k-points) and 80 s (968 k-points) on 16 vCPUs (AMD EPYC).", "r²SCAN single point (20 atoms, 392 k-points, spin-polarised): 46 s on 16 vCPUs (AMD EPYC).", "Together these used 42 vCPU-minutes."]}}